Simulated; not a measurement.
{"material": "3 layers of WS₂, stacked as AbA BcB AbA, with added electrons or holes", "series": ["3 layers of WS₂, stacked as AbA BcB AbA: the density of added electrons changes"], "method": "Plane-wave PAW DFT in VASP, for free-standing layers, in r²SCAN+rVV10, rev-vdW-DF2, rev-vdW-DF2 with spin–orbit coupling and LDA at 380 eV and 27×27 k-points. Each method's structures were relaxed with no field or carriers, and their atoms are held, so only the electrons respond. Electrons are added, or for a negative density taken away, with Fermi–Dirac fillings at 300 K and a truncated Coulomb interaction. So their field is the same on both sides, as between two distant, equal gates. A point is null where that field would pull the electrons out into the vacuum. Energies are the electrons' free energies. There is no magnetism, and spin–orbit coupling only where it's named, though it can decide which valleys the carriers fill. VASP's BRMIX warning comes at the first mixing, since the runs start from neutral atoms. With added electrons, the band edge is also sought between the k-points, every 0.02 Å⁻¹ along the lines of symmetry. Each layer's type of structure is assumed, and it may never have been made in that form. The FFT grids are set by hand, so that compared runs share them, and VASP warns wherever one is under its accurate size.", "definitions": "A stacking's letters are its planes' sites from the bottom, with capitals for the anions and a space between layers. The potential's step is the electrostatic potential in the vacuum above less that below, and so is positive where the dipole points up. With carriers, each side's sloping potential is carried on to the plane midway between the outermost atoms. Each list runs over the stated points.", "known_errors": ["Against measurements, r²SCAN+rVV10's mean absolute error, as a share of their mean, is 38% for the steps of MoS₂'s and WSe₂'s bilayers with up to 5×10¹² carriers/cm² (Deb et al., arXiv:2206.12215; 9 values, mostly too high; 82% in changes between like cases, with 8 of 13 the right way; mark missed). The marks are our own, and were set beforehand. In rev-vdW-DF2 with spin–orbit coupling the error is 52%, with 13 of those changes the right way. Those devices had one gate, where this calculation has two, and their authors warn that the probe underestimates the step under a gate.", "With the atoms held, the lattice's own response is missing."], "added_electrons_1e13_per_cm2": [-3, -1, -0.3, 0, 0.3, 1, 3], "stack": {"potential's_step_mV": {"r²SCAN+rVV10": [0.0, 0.0, 0.0, 0.0, 0.0, 0.0, 0.0], "rev-vdW-DF2": [0.0, 0.0, 0.0, 0.0, 0.0, 0.0, 0.0], "rev-vdW-DF2 with spin–orbit coupling": [0.0, 0.0, 0.0, 0.0, 0.0, 0.0, 0.0], "LDA": [0.0, 0.0, 0.0, 0.0, 0.0, 0.0, 0.0]}, "carriers'_share_on_each_layer_from_the_bottom": {"r²SCAN+rVV10": [[0.24, 0.52, 0.24], [0.21, 0.57, 0.21], [0.2, 0.59, 0.2], null, [0.38, 0.24, 0.38], [0.39, 0.22, 0.39], [0.4, 0.2, 0.4]], "rev-vdW-DF2": [[0.23, 0.54, 0.23], [0.21, 0.59, 0.21], [0.2, 0.6, 0.2], null, [0.31, 0.38, 0.31], [0.32, 0.36, 0.32], [0.34, 0.32, 0.34]], "rev-vdW-DF2 with spin–orbit coupling": [[0.23, 0.54, 0.23], [0.21, 0.59, 0.21], [0.2, 0.6, 0.2], null, [0.32, 0.37, 0.32], [0.33, 0.35, 0.33], [0.35, 0.3, 0.35]], "LDA": [[0.22, 0.56, 0.22], [0.2, 0.59, 0.2], [0.2, 0.6, 0.2], null, [0.31, 0.37, 0.31], [0.32, 0.36, 0.32], [0.34, 0.33, 0.34]]}, "Fermi_level_over_the_carriers'_band_edge_meV": {"r²SCAN+rVV10": [-94.0, -21.0, 22.0, null, -62.0, -25.0, 16.0], "rev-vdW-DF2": [-91.0, -20.0, 23.0, null, -68.0, -35.0, -1.0], "rev-vdW-DF2 with spin–orbit coupling": [-92.0, -20.0, 23.0, null, -46.0, -10.0, 33.0], "LDA": [-99.0, -23.0, 20.0, null, -67.0, -33.0, 2.0]}}, "r²SCAN+rVV10_structure_of_the_stack": {"cell_A": [[2.7482, -1.5867, 0.0], [2.7482, 1.5867, 0.0], [0.0, 0.0, 30.0]], "fractional_positions": {"S": "0.0000 0.0000 0.2392; 0.0000 0.0000 0.3435; 0.3333 0.3333 0.4478; 0.3333 0.3333 0.5522; 0.0000 0.0000 0.6565; 0.0000 0.0000 0.7608", "W": "0.3333 0.3333 0.2913; 0.6667 0.6667 0.5000; 0.3333 0.3333 0.7087"}}, "run_times": ["r²SCAN+rVV10 relaxation in VASP, 2 runs (3 atoms): 62 to 94 s each on 8 vCPUs (AMD EPYC).", "r²SCAN+rVV10 relaxation in VASP (9 atoms): 252 s on 16 vCPUs (AMD EPYC).", "r²SCAN+rVV10 single point with carriers in VASP, 4 runs (9 atoms): 151 to 268 s each on 32 vCPUs (AMD EPYC, Intel Xeon).", "r²SCAN+rVV10 single point and bands with carriers in VASP, 3 runs (9 atoms): 495 to 552 s each on 32 vCPUs (AMD EPYC, Intel Xeon).", "rev-vdW-DF2 relaxation in VASP, 2 runs (3 to 9 atoms): 80 to 151 s each on 8 vCPUs (AMD EPYC).", "rev-vdW-DF2 single point with carriers in VASP, 4 runs (9 atoms): 86 to 160 s each on 32 vCPUs (AMD EPYC, Intel Xeon).", "rev-vdW-DF2 single point and bands with carriers in VASP, 3 runs (9 atoms): 152 to 177 s each on 32 vCPUs (AMD EPYC, Intel Xeon).", "rev-vdW-DF2 single point with carriers and spin–orbit coupling in VASP, 4 runs (9 atoms): 465 to 779 s each on 32 vCPUs (AMD EPYC, Intel Xeon).", "rev-vdW-DF2 single point and bands with carriers and spin–orbit coupling in VASP, 3 runs (9 atoms): 921 to 1,059 s each on 32 vCPUs (AMD EPYC).", "LDA relaxation in VASP, 2 runs (3 to 9 atoms): 35 to 158 s each on 8 vCPUs (AMD EPYC, Intel Xeon).", "LDA single point with carriers in VASP, 4 runs (9 atoms): 84 to 121 s each on 32 vCPUs (AMD EPYC, Intel Xeon).", "LDA single point and bands with carriers in VASP, 3 runs (9 atoms): 152 to 217 s each on 32 vCPUs (AMD EPYC)."]}